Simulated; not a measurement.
{"formula": "Li3Ce2PaS6", "space_group": "C2/m", "property": "magnetic ground state among collinear orders", "method": {"name": "r²SCAN", "program": "dft", "known_error": "On compounds of Ce, Yb and the actinides in our tests, it told rightly whether a magnet has a net moment or is an antiferromagnet in 29 of 41, and gave moments to 30 of 43 that have no magnetic order. Its competing phases and elements may have used any of our builds. Put on one zero, their energies agreed within 0.13 meV per atom in nine of ten, but about one magnetic run in fifty ended in another state."}, "notes": ["The moments are spins alone, and a site's is that within a sphere whose radius is about 0.4 of its atom's shortest bond.", "The values with spin–orbit coupling rest on a further run, with no atom moved and the spins started along c. All the others leave it out. A small change in Ce's spin doesn't show that the coupling matters little.", "The polarisation is averaged over about 0.1 eV.", "Few compounds of Pa have been made, so a missing competing phase is likelier than usual.", "r²SCAN leaves the 4f electron of trivalent Ce at the Fermi level, which can make an insulator a metal. A partly filled 4f shell has several states in r²SCAN, and a calculation can end in one that is up to 0.1 eV per atom above the lowest.", "A partly filled 5f shell has several states in r²SCAN, and a calculation can end in one that is up to 0.1 eV per atom above the lowest, with another gap and another ranking of the magnetic orders.", "The moments on protactinium are the spins alone, without the orbital moment, which opposes the spin and is usually as large or larger. The real moments on protactinium, and their order, may be quite different, or they may vanish.", "r²SCAN can give a metal moments that are too large, or that the real one lacks, and can choose the wrong order.", "The moment on Ce is the spin alone, without the orbital moment, which opposes the spin and is usually larger."], "caution": "Some of these results are doubtful; see the notes after them.", "values": {"magnetic_order": "ferromagnetic", "kind_of_order_is_decided_in_this_method": false, "net_moment_μB_per_formula_unit": 3.93, "magnetisation_T": 0.17, "site_moments_μB": {"Ce": 1.11, "Pa": 1.07}, "spin_polarisation_at_fermi_level_percent": 83, "with_spin_orbit": {"sizes_of_spin_moments_μB": {"Ce": 1.09, "Pa": 0.95}, "net_spin_moment_μB_per_formula_unit": 3.79}, "without_it_on_the_same_k_points": {"sizes_of_spin_moments_μB": {"Ce": 1.1, "Pa": 1.07}, "net_spin_moment_μB_per_formula_unit": 3.91}, "list_of_orders": [{"order": "parallel spins", "energy_meV_per_magnetic_atom": 0}, {"order": "spins opposed in all of the Pa–Pa pairs at 6.64 Å, none at 7.00 Å and none at 7.02 Å", "energy_meV_per_magnetic_atom": 0.9}, {"order": "spins opposed in half of the Pa–Pa pairs at 6.64 Å, all at 7.00 Å and half at 7.02 Å", "energy_meV_per_magnetic_atom": 9.7}, {"order": "spins opposed in none of the Pa–Pa pairs at 6.64 Å, all at 7.00 Å and half at 7.02 Å", "energy_meV_per_magnetic_atom": 10.2}, {"order": "Ce opposed to Pa", "energy_meV_per_magnetic_atom": 25}]}, "structure": {"cell": {"a": 7.001, "b": 12.169, "c": 6.641, "beta": 110.39}, "sites": [["Li", "2a", 0, 0, 0], ["Li", "4g", 0, 0.3442, 0], ["Ce", "4h", 0, 0.1686, 0.5], ["Pa", "2d", 0, 0.5, 0.5], ["S", "4i", 0.26, 0, 0.7543], ["S", "8j", 0.2465, 0.3402, 0.7594]], "relaxed_in": "r²SCAN", "starting_structure": "a calculated one from the Alexandria database"}, "ground_state": {"method": "r²SCAN", "program": "dft", "energy_above_hull_meV_per_atom": 64}, "notes_on_the_results": {"notes": ["By their coarse meshes of k-points, the list's energies can be several meV off.", "The magnetic order is undecided, since the lowest states are too close to rank with confidence. One of them has opposed spins and no net moment, and the values are for another.", "This is the lowest state found from 15 collinear starts. The list's distances and energies, per Ce or Pa atom, are from rougher runs with fewer k-points, on the structure relaxed from parallel spins. With the two compared states relaxed and with the full k-points, the best other state lies 0.7 meV per Ce or Pa atom higher. The list leaves out further states, from +12.3 up.", "It isn't a half-metal: the minority spin has a gap of 2.86 eV, but the Fermi level lies 0.08 eV above it. r²SCAN puts the filled 5f levels of protactinium too high and the empty ones too low, which can close a gap, and then makes its magnetic order and spin polarisation unreliable."]}}